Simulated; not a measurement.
{"formula": "Ag2CdSnSe3S", "space_group": "Cm", "property": "Pockels effect", "method": {"name": "r²SCAN perturbation theory for χ⁽²⁾, the Raman tensors and the Born charges, and r²SCAN+rVV10 finite displacements for the vibrations at Γ, in a clamped cell at 0 K and at low optical frequency", "program": "The DFT code, with our own scripts for combining those by Veithen, Gonze and Ghosez's formula", "known_error": "The error of these figures isn't known, since our tests against measurement counted no such run."}, "notes": ["Where a cation has a lone pair, as Pb, Bi and Sn can, r²SCAN can greatly overstate the polar distortion, as it did in PbTiO₃ and Sn₂P₂S₆.", "The values leave out spin–orbit coupling.", "The remaining notes are on the crystal's structure and ground state.", "r²SCAN+rVV10 puts Cu's and Ag's filled d levels too high, so such a compound's gap is typically 0.6 to 1.1 eV too narrow, and can close."], "caution": "Some of these results are doubtful; see the notes after them.", "values": {"largest_r_pm_per_V": null, "largest_n3r_pm_per_V": null, "largest_n3r_over_the_permittivity_along_the_field_pm_per_V": null}, "structure": {"cell": {"a": 8.29, "b": 8.4, "c": 7.368, "beta": 123.9}, "sites": [["Ag", "4b", 0, 0.2329, 0], ["Cd", "2a", 0.4971, 0, 0.4806], ["Sn", "2a", 1.0028, 0, 0.4867], ["Se", "2a", 0.6324, 0, 0.2278], ["Se", "4b", 0.1202, 0.2434, 0.7351], ["S", "2a", 0.1245, 0, 0.253]], "relaxed_in": "r²SCAN+rVV10", "starting_structure": "a calculated one from the Open Quantum Materials Database"}, "ground_state": {"method": "r²SCAN+rVV10", "program": "dft", "energy_above_hull_meV_per_atom": 18, "magnetic_order": "none"}, "notes_on_the_results": {"notes": ["This run failed a check, so its figures are only in these notes, as calculated, and aren't given as values. In r²SCAN+rVV10 the gap is only 0.24 eV, under our limit of 0.3 eV, below which a response of third order may be far off. In r²SCAN+rVV10 the least direct gap is only 0.24 eV, under our limit of 0.7 eV, below which a response of third order depends strongly on the gap, and may not be converged. In r²SCAN+rVV10 the least direct gap is only 0.24 eV, under our limit of 0.3 eV, below which the response to a field may not be converged.", "The electrons' response keeps r²SCAN's own gap, which is about 0.3 eV on its k-mesh, though a mesh can miss the band edges. The cell is clamped, as above its acoustic resonances, so the part that a piezoelectric strain adds is left out.", "r in pm/V, with its electrons' and its ions' parts in brackets, and x along a, y along b and z normal to both: r₁₃ = +4.76 (+0.54, +4.21), r₃₁ = +4.55 (+4.61, −0.06), r₅₃ = +4.33 (+4.56, −0.24), r₂₃ = −4.31 (−1.55, −2.76), r₅₁ = +3.95 (+0.54, +3.41), r₄₂ = −3.89 (−1.58, −2.31), and the other independent entries are smaller.", "The largest coefficient for any polarisation of the light and direction of the field is 10.1 pm/V, for light polarised at θ = 50° from z and φ = 0° from x, and a field at θ = 47° from z and φ = 0° from x. The clamped permittivity along that field is 11.8.", "Of that coefficient, taken as positive, the electrons give +7.21 pm/V and the ions +2.90. The ions' largest parts come from the vibrations at 144 cm⁻¹ (+2.04 pm/V, with its kinetic energy 59% on Se, 28% on Ag and 11% on Sn), 200 cm⁻¹ (−1.05 pm/V, with 85% on Se and 13% on Sn) and 229 cm⁻¹ (+0.76 pm/V, with 54% on Se and 45% on Sn).", "The electrons' refractive index n at low frequency is 2.937 for light polarised at θ = 37° from z and φ = 180° from x; 2.967 along b; 2.998 at θ = 53° from z and φ = 0° from x (x lies along a, and z is normal to a and b). A field E changes the refractive index n by −n³rE/2.", "The product n³r reaches 272 pm/V, for about the same light and field as r.", "The ratio of n³r to the clamped permittivity along the field reaches 23.3 pm/V, for light polarised at θ = 52° from z and φ = 0° from x, and a field at θ = 38° from z and φ = 0° from x. There n is 2.998, the clamped permittivity is 11.6, and r is 10.0 pm/V, of which the electrons give +7.07 pm/V and the ions +2.93. The ions' largest parts come from the vibrations at 144 cm⁻¹ (+1.79 pm/V, with its kinetic energy 59% on Se, 28% on Ag and 11% on Sn) and 229 cm⁻¹ (+0.81 pm/V, with 54% on Se and 45% on Sn)."]}, "run_times": {"this_property": ["r²SCAN DFPT Raman tensors and χ⁽²⁾ with their ground state (8 atoms, 48 k-points, 384-point k-mesh for the density and further k-points of its own for the field's response): 33 min on 16 vCPUs (AMD EPYC).", "r²SCAN+rVV10 finite-difference Γ-point phonons with their ground state (8 atoms, 180 k-points): 4.1 min on 16 vCPUs (AMD EPYC).", "r²SCAN DFPT permittivity and Born charges with their ground state (8 atoms, 180 k-points, further k-points of its own for the field's response): 6.3 min on 4 vCPUs (Intel Xeon 6975P-C).", "Together these used 10 vCPU-hours."]}}